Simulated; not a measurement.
{"property": "capture of carriers at a defect's level", "host": "monoclinic HfO₂", "formula": "HfO2", "space_group": "P2_1/c", "defect": "W on a site of Hf next to an interstitial H", "symbol": "W_Hf–H_i", "level": "(-1/-2)", "method": "Every value is calculated by DFT, and not measured, in our plane-wave PAW DFT code. Each is under its method's name: the screened hybrid HSE06; DD-r²SCAN, which is r²SCAN with a share of 1/ε∞ = 0.22 of unscreened exact exchange; the middle-range hybrid HISS; or plain r²SCAN, whose gap is too narrow. The cell has 144 sites, on r²SCAN's lattice, with one mean-value k-point and smooth cutoffs centred on 510 eV (HSE06 and HISS) and 540 eV (DD-r²SCAN and r²SCAN). Each charge's start came from a search of many sites, shapes and spins in r²SCAN and HSE06, on an earlier build. HSE06 relaxed those starts. To find two states that a downhill path joins, one charge's structure is then given the other charge and relaxed. Each method relaxed both states at those spins, and followed each along the line through the minima, with closed shells kept unpolarised. Lower electronic states were searched for at both minima's structures, and not at the other points. The points take a looser SCF tolerance than the default, which moved a test's energy by under 0.2 meV. Where the carrier leaves its orbital on the defect, the difference of the two curves is extended as a straight line. Levels have Kumagai and Oba's correction (Phys. Rev. B 89, 195205), and count from that method's own band edges. The ions beyond the cell are added, as a second vibration that a point charge displaces, to the relaxation energies, Huang–Rhys factors, light, barriers and cross-sections. Cross-sections follow Alkauskas, Yan and Van de Walle (Phys. Rev. B 90, 075202), on each method's anharmonic curves. All take HSE06's electron–phonon coupling with the bands within 26 meV of the edge, uncorrected for the cell's charge, and a point charge's Sommerfeld factor at HSE06's harmonic mean mass. That analysis is by our own code. There is no spin–orbit coupling, dispersion term, vibrational entropy or narrowing of the gap by vibrations.", "lab_check": {"result": "This kind missed most of the marks that were set before it was compared with measurements. Only its levels passed. The figures are HSE06's, mostly for Si, Ge and GaN, and no gate oxide or silicon nitride was checked.", "levels": "Passed in HSE06 and DD-r²SCAN, and missed in the other two. 55 of 57 were found, and missed by 0.13 eV on average (10% of the gap), and by up to 0.67. DD-r²SCAN's missed by 0.13, HISS's by 0.18 and r²SCAN's by 0.28. Differences within a host missed by 0.14 eV, which is 90% of their mean size, though those over 0.2 eV had the right sign in 93% of pairs. The only three in oxides (Ga₂O₃ and ZnO) were all about 0.4 eV too shallow (34 to 71% of their depth). HSE06's gaps of GaN and AlN are 8% too narrow, and the other hybrids' 5 to 16% too wide. Oxides' gaps may be further off.", "relaxation_energies": "Missed. 20 were too large by 0.17 eV on average (53% of the measured mean), as an offset and not a factor, and the other hybrids' were larger still. In GaN about 0.07 eV of that comes from how the measured ones are defined. Changes within a host were good to 28%, and those over 0.1 eV had the right sign in 96% of pairs. Ten phonon energies were 37% too low, largely as they leave out the ions beyond the cell.", "light": "Missed. All 16 energies were too low, by 0.45 eV on average (17%; DD-r²SCAN's missed by 12% and HISS's by 11%) and by up to 1.3 in ZnO, though changes over 0.2 eV within a host all had the right sign. Ten widths in GaN were within 11% on average, but their order was unreliable.", "cross_sections": "Missed badly. 30 of 44 got a value. The 16 that release under three times their relaxation energy were off by a median factor of 10, and by up to 10⁵. The other 14 were off by a median factor of about 6,000, and by up to 10¹⁰ or more, nearly all too low, as were all 7 at attractive centres.", "barriers": "Missed. The cross-sections' own had a value for only 11, which missed by 0.02 eV on average, or as much as their size. Of the 16 classical barriers on the curves, 8 were under 0.1 eV, and the rest were 0.12 to 2.3 eV. So a high barrier or a small cross-section here doesn't show that the real capture is slow."}, "known_error": "A random sample, of 69 levels of 25 defects, was repeated in HSE06 in a cell about twice as large, at one k-point. In gaps over 2 eV the levels moved by 0.3% of the gap on average, the relaxation energies by 1.5% of their mean and the barriers by 5% of theirs. In narrower gaps those were 1.3%, 7% and 27%, the last mostly in a few cases. Cross-sections typically moved under twofold, but at worst by over 10⁵ (in Ge). By the later, fuller set of those repeats, about one in nine distances between the minima, and one in seven Huang–Rhys factors, moved by 10% or more. Searching 26 crossings in all coordinates changed their barriers by about 20% of their mean, and lowered 5 by over 0.1 eV. In a small cell, VASP's HSE06 repeated 172 sums of the two relaxation energies to 0.3% of their mean in the wider gaps, and to 0.5% in the narrower. In one more it ended in another electronic state, and was 55% higher. A barrier that rests on an extended curve is rough. Searching 61 defects again, with three times the random moves, found a lower state at 7 of their 183 stable charges (4%).", "definitions": "Q is the mass-weighted distance along the straight line from the higher charge's minimum (x = 0) to the lower's (x = 1). A charge's relaxation energy is its energy at the other's structure above its own minimum. Its phonon energy is from the cell's curvature along Q about that minimum, and its Huang–Rhys factor counts the phonons in its relaxation. A barrier on the curves is the least classical energy at which the two states meet, with the carrier at its band's edge. Tunnelling or a crossing off the line can make a real activation energy far lower, and a repulsive centre's field adds to it. Marcus's is (released − λ)²/4λ, for the mean relaxation energy λ, where the two are within twofold. A capture is inverted if it releases more than the final charge's relaxation energy. Light's energies are vertical ones, between the level and that band's edge. They're given where they lie in the gap and both charges keep the carrier on the defect, and don't show that it glows. A width is at half height, for a Gaussian. It takes one vibration along the line for all those in the cell, and so is narrower than they would give wherever soft and stiff ones both take part. A cross-section is for direct capture by many phonons alone, into one final structure, and is the coefficient over √(3kT/m), with the density-of-states mass. It leaves out capture through excited or hydrogen-like states, other vibrations, Auger capture and light, so a real one can be far larger. The carrier is taken to be in its band, though many oxides trap holes by themselves. A host's atom between the sites, with an empty site beside it, has sometimes just swung aside by about 1 Å, with its bonds whole. A small v is a vacancy.", "notes_with_values_in_HSE06_unless_they_name_another_method": ["In this host HSE06 traps a hole with no defect, about 0.11 eV from its band's edge. So a defect binds one only by as much as its level is deeper than that.", "Some of these results are doubtful; see the notes after them."], "band_gap_eV": {"HSE06": 5.72, "DD-r²SCAN": 6.58, "HISS": 6.58, "r²SCAN": 4.59}, "level_above_valence_band_eV": {"HSE06": 5.58, "DD-r²SCAN": 6.16, "HISS": 6.41, "r²SCAN": 4.73}, "distance_between_the_minima_u½Å": {"HSE06": 3.58, "DD-r²SCAN": 3.93, "HISS": 3.73, "r²SCAN": 3.38}, "longest_move_of_an_atom_Å": {"HSE06": 0.32, "DD-r²SCAN": 0.38, "HISS": 0.32, "r²SCAN": 0.29}, "part_of_each_relaxation_energy_from_ions_beyond_the_cell_eV": 0.28, "states": [{"charge": -1, "net_spin_μB": 2, "structure_in_HSE06": "One W lies on a 7-fold site of Hf, with 1 H at 1.65 Å and 7 O at 2.01 to 2.67 Å. One H lies between the sites, with 1 W at 1.65 Å and 6 O at 2.13 to 2.53 Å. Those two atoms are 1.65 Å apart.", "relaxation_energy_eV": {"HSE06": 1.22, "DD-r²SCAN": 1.33, "HISS": 1.33, "r²SCAN": 1.08}, "phonon_energy_meV": {"HSE06": 25, "DD-r²SCAN": 25, "HISS": 26, "r²SCAN": 24}, "Huang_Rhys_factor": {"HSE06": 40.0, "DD-r²SCAN": 46.0, "HISS": 44.0, "r²SCAN": 36.0}}, {"charge": -2, "net_spin_μB": 1, "structure_in_HSE06": "One W lies 0.46 Å from a 7-fold site of Hf, with 1 H at 1.64 Å and 6 O at 1.99 to 2.61 Å. One H lies between the sites, with 1 W at 1.64 Å, 5 O at 2.17 to 2.35 Å and 2 Hf at 2.48 to 2.57 Å. Those two atoms are 1.64 Å apart.", "relaxation_is_a_rough_one_from_an_extended_curve_in": "HSE06, DD-r²SCAN, HISS and r²SCAN", "relaxation_energy_eV": {"HSE06": 1.03, "DD-r²SCAN": 1.11, "HISS": 1.03, "r²SCAN": 0.78}, "phonon_energy_meV": {"HSE06": 23, "DD-r²SCAN": 22, "HISS": 24, "r²SCAN": 22}, "Huang_Rhys_factor": {"HSE06": 36.0, "DD-r²SCAN": 40.0, "HISS": 35.0, "r²SCAN": 26.0}}], "electron_capture": {"reaction": "W_Hf–H_i(-1) + e⁻ → W_Hf–H_i(-2)", "centre": "repulsive", "energy_released_eV": {"HSE06": 0.14, "DD-r²SCAN": 0.42, "HISS": 0.17, "r²SCAN": -0.15}, "barrier_rests_on_an_extended_curve_in": "HSE06, DD-r²SCAN and r²SCAN", "Marcus's_barrier_eV": {"HSE06": 0.22, "DD-r²SCAN": 0.13, "HISS": 0.22, "r²SCAN": 0.31}, "absorbed_light_that_frees_the_carrier_eV": {"HSE06": 1.36, "DD-r²SCAN": 1.74, "HISS": 1.5, "r²SCAN": 0.93}, "direct_multiphonon_cross_section_at_300_K_cm²": {"HSE06": 1.7e-20, "DD-r²SCAN": 7.6e-19, "HISS": 1.4e-20, "r²SCAN": 2.2e-22}, "its_range_among_the_hybrids_in_decades": 1.7, "in_HSE06": {"coupling_eV_per_u½Å": 0.014, "coupling_taken_at": "W_Hf–H_i(-2)", "Sommerfeld_factor_at_300_K": 0.009, "coefficient_at_300_K_cm³_per_s": 1.5e-13, "cross_section_cm²": {"150 K": 3e-23, "450 K": 2.3e-19}, "its_activation_energy_near_300_K_eV": 0.19}}, "hole_capture": {"reaction": "W_Hf–H_i(-2) + h⁺ → W_Hf–H_i(-1)", "centre": "attractive", "energy_released_eV": {"HSE06": 5.58, "DD-r²SCAN": 6.16, "HISS": 6.41, "r²SCAN": 4.73}, "barrier_on_the_curves_eV": {"HSE06": "over 2.5", "DD-r²SCAN": "over 2.5", "HISS": "over 2.5", "r²SCAN": "over 2.5"}, "Marcus's_barrier_eV": {"HSE06": "over 2.5", "DD-r²SCAN": "over 2.5", "HISS": "over 2.5", "r²SCAN": "over 2.5"}, "emitted_light_eV": {"HSE06": 4.36, "DD-r²SCAN": 4.84, "HISS": 5.08, "r²SCAN": 3.66}, "its_width_at_0_K_eV": {"HSE06": 0.51, "DD-r²SCAN": 0.52, "HISS": 0.53, "r²SCAN": 0.5}, "doubts_on_the_cross_section": "In HSE06 the capture releases over three times its relaxation energy, where one vibration gives far too little, and other routes usually take over. An attractive centre often captures much faster through its hydrogen-like states.", "direct_multiphonon_cross_section_at_300_K_cm²": {"HSE06": "under 1e-24", "DD-r²SCAN": "under 1e-24", "HISS": "under 1e-24", "r²SCAN": "under 1e-24"}, "in_HSE06": {"coupling_eV_per_u½Å": 0.0089, "coupling_taken_at": "W_Hf–H_i(-2)", "Sommerfeld_factor_at_300_K": 30.0}}, "agreement_between_methods": {"the_level_lies": {"in the gap's upper half": "HSE06, DD-r²SCAN and HISS", "outside the gap": "r²SCAN"}, "the_lower_barrier_on_the_curves_is": {"the electron's": "HSE06, DD-r²SCAN, HISS and r²SCAN"}, "the_electron's_capture_is": {"not inverted": "HSE06, DD-r²SCAN, HISS and r²SCAN"}, "the_hole's_capture_is": {"inverted": "HSE06, DD-r²SCAN, HISS and r²SCAN"}, "range_of_λ_among_the_hybrids_as_percent_of_its_mean": 8}, "atoms_in_HSE06": {"orbital_that_takes_the_carrier": "By Löwdin's projections at x = 0.5 and one k-point, which can make like atoms differ, it has 53% on W1 (mostly d), 12% on Hf1 (mostly d) and 5% on Hf3 (mostly d), and 4% on the half of the atoms that is furthest from the defect.", "bonds_and_near_distances_that_change_most_Å_from_-1_to_-2": ["Hf2–H1 2.773 → 2.480", "O8–W1 2.348 → 2.610", "O9–W1 2.667 → 2.885", "O5–W1 2.175 → 2.278", "Hf4–O7 2.159 → 2.064", "O10–Hf1 2.167 → 2.242"], "columns": "atom | place at x = 0, in Å from the defect's middle | move to x = 1, in Å | moments at x = 0 and 1, in μB | Bader charges likewise", "nearest_atoms": ["W1 | -0.40 -0.07 0.72 | 0.09 -0.05 -0.18 | 1.54 0.87 | 2.23 1.88", "H1 | 0.40 0.07 -0.72 | 0.32 -0.03 -0.01 | 0.01 0.00 | -0.31 -0.34", "O1 | 1.19 1.04 1.27 | -0.03 0.06 0.02 | 0.07 0.03 | -1.31 -1.32", "O2 | 0.56 -1.80 0.28 | -0.04 -0.11 0.04 | 0.04 0.05 | -1.31 -1.31", "O3 | -1.28 1.37 -0.52 | 0.07 0.00 -0.03 | 0.04 0.04 | -1.36 -1.38", "O4 | 1.14 -0.91 -2.51 | 0.05 -0.05 -0.07 | 0.00 -0.01 | -1.36 -1.36", "O5 | 0.18 -0.83 2.67 | -0.01 -0.01 -0.02 | 0.03 0.01 | -1.34 -1.34", "O6 | 1.64 1.83 -1.44 | 0.04 0.07 -0.04 | 0.00 0.00 | -1.36 -1.36", "O7 | -1.77 -1.22 -0.68 | -0.14 -0.05 0.03 | 0.05 0.00 | -1.39 -1.41", "O8 | -1.63 1.39 2.08 | -0.07 0.04 0.03 | 0.02 0.01 | -1.39 -1.39", "Hf1 | -0.12 -2.29 -1.65 | -0.01 0.06 0.05 | 0.02 -0.04 | 2.77 2.64", "O9 | -2.32 -1.38 2.03 | -0.06 -0.04 0.06 | 0.05 0.01 | -1.39 -1.39", "Hf2 | 2.77 0.28 -2.14 | -0.03 0.00 0.00 | 0.00 -0.01 | 2.77 2.75", "Hf3 | -2.36 0.27 -2.11 | 0.04 -0.02 0.01 | 0.01 -0.01 | 2.77 2.73", "Hf4 | -2.77 -2.71 0.52 | 0.00 0.00 0.02 | 0.02 0.00 | 2.77 2.76", "O10 | -0.78 -3.77 -3.08 | -0.02 0.01 0.00 | 0.00 0.00 | -1.41 -1.41"]}, "curves_in_HSE06": {"columns": "x | Q in u½Å | the cell's energy in eV above its own minimum, of W_Hf–H_i(-1) | of W_Hf–H_i(-2). Brackets mark a point that the curve leaves out, as one charge's electrons are changing their state there or before it, and a dash one that wasn't obtained.", "points": ["-1.56 | -5.57 | 2.612 | (2.967)", "-1.16 | -4.14 | 1.409 | (1.789)", "-0.77 | -2.76 | 0.609 | (1.014)", "-0.38 | -1.37 | 0.147 | (0.571)", "0.00 | 0.00 | 0.000 | (0.427)", "0.25 | 0.90 | 0.060 | (0.361)", "0.50 | 1.79 | 0.238 | 0.182", "0.75 | 2.69 | 0.529 | 0.049", "1.00 | 3.58 | 0.935 | 0.000", "1.43 | 5.13 | 1.913 | 0.166", "1.81 | 6.49 | 3.080 | 0.625", "2.18 | 7.83 | 4.547 | 1.422", "2.56 | 9.17 | 6.364 | 2.621"]}, "host_crystal": {"primitive_cell_Å": ["5.1136 0.0000 -0.0068", "0.0000 5.1816 0.0000", "-0.8647 0.0000 5.2237"], "supercell_matrix": [[-1, 2, -1], [1, 2, 1], [2, -1, -1]], "nearest_image_Å": 12.4, "means_over_directions_in_r²SCAN": {"optical_permittivity": 4.55, "static_permittivity": 17.6, "mean_longitudinal_optical_phonon_meV": 83}, "masses_of_one_band_and_valley_in_HSE06": {"electron": {"density_of_states": 1.6, "harmonic_mean": 1.3}, "hole": {"density_of_states": 3.1, "harmonic_mean": 2.7}}}, "notes_on_the_results": {"notes_with_values_in_HSE06_unless_they_name_another_method": ["This W_Hf–H_i(-2) lies 0.55 eV above the lowest that was found at that charge, and so is metastable. The level between the two charges' lowest states is at 5.03 eV from the valence band's edge.", "In DD-r²SCAN the carrier changes its orbital on the defect between the minima. The curves keep to one orbital, so barriers beyond that change are less sure.", "In r²SCAN the level lies outside the gap, so one of the two charges would give up its carrier to a band."]}, "run_times": ["HSE06 relaxation and search for lower electronic states in our DFT code, 4 runs (145 atoms): 33 to 49 s each on one H100.", "HSE06 in our DFT code: both charges' relaxations, the points of both curves, and the searches for lower electronic states (145 atoms): 338 s on one H100.", "HSE06 relaxation of the perfect supercell, and band edges in the primitive cell, in our DFT code (144 atoms): 19 s on one H200.", "HSE06 electron–phonon couplings with the band edges in our DFT code (145 atoms): 132 s on one H100.", "DD-r²SCAN in our DFT code: both charges' relaxations, the points of both curves, and the searches for lower electronic states (145 atoms): 418 s on one H100.", "DD-r²SCAN relaxation of the perfect supercell, and band edges in the primitive cell, in our DFT code (144 atoms): 17 s on one H200.", "HISS in our DFT code: both charges' relaxations, the points of both curves, and the searches for lower electronic states (145 atoms): 407 s on one H100.", "HISS relaxation of the perfect supercell, and band edges in the primitive cell, in our DFT code (144 atoms): 49 s on one H200.", "r²SCAN in our DFT code: both charges' relaxations, the points of both curves, and the searches for lower electronic states (145 atoms): 1,698 s on 32 vCPUs (AMD EPYC 9755).", "r²SCAN relaxation of the perfect supercell, and band edges in the primitive cell, in our DFT code (144 atoms): 20 s on 32 vCPUs (AMD EPYC)."]}